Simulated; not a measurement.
{"formula": "NbPtSi", "space_group": "Pnma", "property": "surface energy and work function", "of": {"face": "(1 0 0)", "termination": "Nb, with Pt at 0.81 Å beneath it as cut"}, "method": {"name": "r²SCAN on a slab", "program": "dft", "known_error": "In our r²SCAN tests, work functions were 0.2 eV too low on average and up to 0.7 (37 faces of 16 crystals), and five elements' mean surface energies within 21% of measurement; compounds' are untested."}, "notes": ["The surface stress is rough: in our test on one face of a metal, it went from 0.8 to 1.9 N/m with the mesh and the thickness.", "The cut breaks 21.3 Nb–Pt (2.96 to 2.99 Å), 14.2 Nb–Nb (3.10 to 3.47 Å), 14.2 Nb–Si (2.72 Å), 7.1 Pt–Pt (2.90 Å) and 7.1 Pt–Si (2.51 Å) bonds per nm², for the two new faces together.", "The slab is bare and stoichiometric. A learned potential (PET-OMat) chose its cut and starting positions, from which r²SCAN relaxed it. A reconstruction may have been missed, and no other thickness was tried.", "The values leave out spin–orbit coupling."], "structure": {"cell": {"a": 6.465, "b": 3.818, "c": 7.383}, "sites": [["Nb", "4c", 0.0267, 0.25, 0.1638], ["Pt", "4c", 0.1514, 0.25, 0.5656], ["Si", "4c", 0.27, 0.25, 0.8737]], "relaxed_in": "r²SCAN", "starting_structure": "a measured one from the Crystallography Open Database", "slab": {"atoms": 24, "thickness_A": 12.9, "surface_cell": {"a": 3.82, "b": 7.38, "gamma": 90.0}}}, "values": {"surface_energy_J_per_m2": 2.44, "work_function_eV": 3.48, "tensile_surface_stress_averaged_over_directions_N_per_m": -1.2, "outer_atoms_move_out_from_slab_middle_A": {"Nb": -0.38}}, "ground_state": {"method": "r²SCAN", "program": "dft", "energy_above_hull_meV_per_atom": 0, "magnetic_order": "none"}, "run_times": {"this_property": ["The learned potential PET-OMat, first guess at the structure, which DFT may not use (12 atoms): 8 s on 4 vCPUs (AMD EPYC).", "The learned potential PET-OMat, screening and relaxations of candidate slabs, 3 runs (at most 112 atoms): from 48 s (1 face) to 2.5 min (13 faces) on 16 vCPUs (AMD EPYC), summing to 4.4 min.", "r²SCAN relaxation in a fixed cell, 3 runs (cell with vacuum): from 26 s (24 atoms, 50 k-points, 6 steps) to 70 s (60 atoms, 20 k-points, 6 steps) on 16 vCPUs (AMD EPYC), summing to 2.3 min.", "r²SCAN single point, 6 runs: from 13 s (12 atoms, 1,320 k-points) to 98 s (60 atoms, 48 k-points, cell with vacuum) on 16 vCPUs (AMD EPYC), summing to 3.6 min.", "Together these used 2.8 vCPU-hours.", "These runs were for 3 cuts of its faces together."]}}